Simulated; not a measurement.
{"series": "Wet etching of Si(OSiH₃)(OH)F–OSiH₃, with 3 further water molecules", "what_changes": "the etchant", "about": "These values are gathered from the members' own records, and the series may have further members that aren't given here. A pair of members is compared in the methods that have both. The methods disagree on it if two put it in opposite orders, each by more than any stated margin, and it's otherwise too close to tell if one is within that margin. Signs are counted likewise. A percentage is null where the mean size is within the margin. Agreement between methods doesn't show that they're right.", "quantities": [{"quantity": "the free-energy barrier at 25 °C, in kJ/mol, as the largest rise from the separate reactants, their complex or an intermediate", "methods_and_checks": ["Each cluster is a free molecule, whose name gives the bond that breaks after a dash, or as atoms 1 and 2 of its SMILES, and one step's rate isn't a film's etch rate. The functionals' values are def2-TZVPD single points by PySCF 2.15.1, in SMD water unless another continuum is named, on B3LYP-D4's structures, which a learned potential proposed, and with B3LYP-D4's vibrations. Any CCSD(T) is Psi4 1.11's DLPNO, with MP2's correction to the basis limit and ωB97M-V's solvation. The separate reactants are the cluster alone, and the etchant with its waters, each at 1 mol/L but for water, which is pure. Every method's barrier is along the path whose top is the lowest found by ωB97M-V, though it may start from a minimum beside that path, and every method's highest free energy is on that same path, which needn't be the lowest by the other methods. These calculations missed their check against measurements. ωB97M-V's barriers are 13 kJ/mol (17%) off on average for molecules in water, and order 49 of 53 clearly different pairs rightly, but its differences are about as far off as the measured ones are large. Against films' etch rates it's 27 kJ/mol (30%) off for Si, Ge and their compounds, and 44 (54%) too low for metals' oxides. It orders only 24 of 35 clear pairs of films rightly, and wrongly makes nitride faster than silica in dilute HF, and Ge slower than Si in H₂O₂.", {"for": ["OH⁻", "H₃O⁺ (hydrolysis)", "water, helped by H₃PO₄", "water, helped by NH₃", "OH⁻ with N(CH₃)₄⁺"], "about": "Water's own path also runs in such a bath, so a barrier above water's doesn't mean that this etchant slows the step."}, {"for": ["H₃O⁺ (hydrolysis)"], "about": "H₃O⁺ has to stay beside the bond, and one of its own few waters attacks, so its barrier is probably higher than in a bath. "}, {"for": ["two HF", "HF with H₃O⁺", "F⁻ with NH₄⁺", "HF₂⁻ with NH₄⁺", "HF with HCl", "HF with H₃PO₄", "H₃PO₄ with H₃O⁺", "OH⁻ with N(CH₃)₄⁺"], "about": "The etchant's parts start together, and the cost of bringing them together from a dilute bath is left out."}], "members": [{"member": "water", "note": "Associative.", "ωB97M-V": 58.2, "PBE0-D3(BJ)": 55.7, "r²SCAN-D4": 49.3, "LC-ωPBE-D3(BJ)": 56.0, "ωB97M-V in C-PCM": 69.3}, {"member": "OH⁻", "note": "Associative.", "ωB97M-V": 59.3, "PBE0-D3(BJ)": 63.4, "r²SCAN-D4": 53.4, "LC-ωPBE-D3(BJ)": 64.2, "CCSD(T)": 68.4, "ωB97M-V in C-PCM": 53.9}, {"member": "H₃O⁺ (hydrolysis)", "note": "Associative.", "PBE0-D3(BJ)": 81.1, "r²SCAN-D4": 77.5, "LC-ωPBE-D3(BJ)": 83.9, "ωB97M-V in C-PCM": 92.6}, {"member": "HF", "note": "Associative.", "ωB97M-V": 44.7, "PBE0-D3(BJ)": 48.7, "r²SCAN-D4": 40.9, "LC-ωPBE-D3(BJ)": 48.8, "CCSD(T)": 57.7, "ωB97M-V in C-PCM": 51.8}, {"member": "F⁻", "note": "Associative.", "ωB97M-V": 69.5, "PBE0-D3(BJ)": 69.0, "r²SCAN-D4": 57.3, "LC-ωPBE-D3(BJ)": 80.0, "CCSD(T)": 75.4, "ωB97M-V in C-PCM": 66.4}, {"member": "HF₂⁻", "note": "Associative.", "ωB97M-V": 51.9, "PBE0-D3(BJ)": 56.6, "r²SCAN-D4": 43.5, "LC-ωPBE-D3(BJ)": 62.4, "CCSD(T)": 61.8, "ωB97M-V in C-PCM": 48.4}, {"member": "two HF", "note": "Associative. Its zero leaves out the coming together of HF and HF from a dilute bath, whose free energy is +4 kJ/mol by ωB97M-V at 1 mol/L, from three waters round each.", "ωB97M-V": 47.6, "PBE0-D3(BJ)": 54.0, "r²SCAN-D4": 43.8, "LC-ωPBE-D3(BJ)": 53.8, "ωB97M-V in C-PCM": 61.4}, {"member": "H₂F₃⁻", "note": "Associative.", "ωB97M-V": 34.9, "PBE0-D3(BJ)": 44.9, "r²SCAN-D4": 30.9, "LC-ωPBE-D3(BJ)": 48.1, "ωB97M-V in C-PCM": 40.1}, {"member": "HF with H₃O⁺", "note": "Associative. Its zero leaves out the coming together of HF and H₃O⁺ from a dilute bath, whose free energy is +21 kJ/mol by ωB97M-V at 1 mol/L, from three waters round each.", "ωB97M-V": 52.8, "PBE0-D3(BJ)": 59.9, "r²SCAN-D4": 52.4, "LC-ωPBE-D3(BJ)": 58.9, "CCSD(T)": 62.4, "ωB97M-V in C-PCM": 69.6}, {"member": "F⁻ with NH₄⁺", "note": "Associative. Its zero leaves out the coming together of F⁻ and NH₄⁺ from a dilute bath, whose free energy is −6 kJ/mol by ωB97M-V at 1 mol/L, from three waters round each.", "ωB97M-V": 75.8, "PBE0-D3(BJ)": 78.3, "LC-ωPBE-D3(BJ)": 87.4, "ωB97M-V in C-PCM": 64.7}, {"member": "HF₂⁻ with NH₄⁺", "note": "Associative. Its zero leaves out the coming together of HF₂⁻ and NH₄⁺ from a dilute bath, whose free energy is +11 kJ/mol by ωB97M-V at 1 mol/L, from three waters round each. Its record lists a doubt.", "ωB97M-V": 40.9, "PBE0-D3(BJ)": 44.8, "r²SCAN-D4": 35.6, "LC-ωPBE-D3(BJ)": 46.0, "ωB97M-V in C-PCM": 42.5}, {"member": "HF with HCl", "note": "Associative. Its zero leaves out the coming together of Cl⁻, H₃O⁺ and HF from a dilute bath, whose free energy is +45 kJ/mol by ωB97M-V at 1 mol/L, from three waters round each.", "ωB97M-V": 46.9, "PBE0-D3(BJ)": 56.2, "r²SCAN-D4": 48.4, "LC-ωPBE-D3(BJ)": 56.4, "ωB97M-V in C-PCM": 59.0}, {"member": "HF with H₃PO₄", "note": "Associative. Its zero leaves out the coming together of HF and H₃PO₄ from a dilute bath, whose free energy is +3 kJ/mol by ωB97M-V at 1 mol/L, from three waters round each. Its record lists a doubt.", "ωB97M-V": 37.8, "PBE0-D3(BJ)": 41.8, "r²SCAN-D4": 34.8, "LC-ωPBE-D3(BJ)": 40.1}, {"member": "H₃PO₄", "note": "Associative. Its record lists a doubt.", "ωB97M-V": 53.9, "PBE0-D3(BJ)": 54.5, "r²SCAN-D4": 51.8, "LC-ωPBE-D3(BJ)": 54.9, "ωB97M-V in C-PCM": 58.7}, {"member": "H₂PO₄⁻", "note": "Associative.", "ωB97M-V": 39.8, "PBE0-D3(BJ)": 37.2, "r²SCAN-D4": 35.7, "LC-ωPBE-D3(BJ)": 35.5, "ωB97M-V in C-PCM": 39.1}, {"member": "H₃PO₄ with H₃O⁺", "note": "Associative. Its zero leaves out the coming together of H₃PO₄ and H₃O⁺ from a dilute bath, whose free energy is +10 kJ/mol by ωB97M-V at 1 mol/L, from three waters round each.", "ωB97M-V": 74.9, "PBE0-D3(BJ)": 71.6, "r²SCAN-D4": 70.6, "LC-ωPBE-D3(BJ)": 77.0, "ωB97M-V in C-PCM": 96.9}, {"member": "water, helped by H₃PO₄", "note": "Associative.", "ωB97M-V": 64.5, "PBE0-D3(BJ)": 64.9, "r²SCAN-D4": 59.3, "LC-ωPBE-D3(BJ)": 66.0, "ωB97M-V in C-PCM": 70.5}, {"member": "water, helped by NH₃", "note": "Associative.", "ωB97M-V": 48.1, "PBE0-D3(BJ)": 50.2, "r²SCAN-D4": 45.0, "LC-ωPBE-D3(BJ)": 49.5, "ωB97M-V in C-PCM": 53.5}, {"member": "OH⁻ with N(CH₃)₄⁺", "note": "Associative. Its zero leaves out the coming together of C₄H₁₂N⁺ and OH⁻ from a dilute bath, whose free energy is +6 kJ/mol by ωB97M-V at 1 mol/L, from three waters round each.", "ωB97M-V": 58.9, "PBE0-D3(BJ)": 61.9, "r²SCAN-D4": 55.5, "LC-ωPBE-D3(BJ)": 62.6, "ωB97M-V in C-PCM": 52.8}, {"member": "HO₂⁻, keeping its O–O bond", "note": "Associative.", "ωB97M-V": 67.7, "PBE0-D3(BJ)": 66.8, "r²SCAN-D4": 61.0, "LC-ωPBE-D3(BJ)": 70.4, "ωB97M-V in C-PCM": 61.2}]}, {"quantity": "the path's highest free energy above the separate reactants at 25 °C, in kJ/mol", "methods_and_checks": ["Each cluster is a free molecule, whose name gives the bond that breaks after a dash, or as atoms 1 and 2 of its SMILES, and one step's rate isn't a film's etch rate. The functionals' values are def2-TZVPD single points by PySCF 2.15.1, in SMD water unless another continuum is named, on B3LYP-D4's structures, which a learned potential proposed, and with B3LYP-D4's vibrations. Any CCSD(T) is Psi4 1.11's DLPNO, with MP2's correction to the basis limit and ωB97M-V's solvation. The separate reactants are the cluster alone, and the etchant with its waters, each at 1 mol/L but for water, which is pure. Every method's barrier is along the path whose top is the lowest found by ωB97M-V, though it may start from a minimum beside that path, and every method's highest free energy is on that same path, which needn't be the lowest by the other methods. These calculations missed their check against measurements. ωB97M-V's barriers are 13 kJ/mol (17%) off on average for molecules in water, and order 49 of 53 clearly different pairs rightly, but its differences are about as far off as the measured ones are large. Against films' etch rates it's 27 kJ/mol (30%) off for Si, Ge and their compounds, and 44 (54%) too low for metals' oxides. It orders only 24 of 35 clear pairs of films rightly, and wrongly makes nitride faster than silica in dilute HF, and Ge slower than Si in H₂O₂.", {"for": ["OH⁻", "H₃O⁺ (hydrolysis)", "water, helped by H₃PO₄", "water, helped by NH₃", "OH⁻ with N(CH₃)₄⁺"], "about": "Water's own path also runs in such a bath, so a barrier above water's doesn't mean that this etchant slows the step."}, {"for": ["H₃O⁺ (hydrolysis)"], "about": "H₃O⁺ has to stay beside the bond, and one of its own few waters attacks, so its barrier is probably higher than in a bath. "}, {"for": ["two HF", "HF with H₃O⁺", "F⁻ with NH₄⁺", "HF₂⁻ with NH₄⁺", "HF with HCl", "HF with H₃PO₄", "H₃PO₄ with H₃O⁺", "OH⁻ with N(CH₃)₄⁺"], "about": "The etchant's parts start together, and the cost of bringing them together from a dilute bath is left out."}], "members": [{"member": "water", "ωB97M-V": 58.2, "PBE0-D3(BJ)": 55.7, "r²SCAN-D4": 49.3, "LC-ωPBE-D3(BJ)": 56.0, "ωB97M-V in C-PCM": 69.3}, {"member": "OH⁻", "ωB97M-V": 31.0, "PBE0-D3(BJ)": 35.4, "r²SCAN-D4": 23.7, "LC-ωPBE-D3(BJ)": 39.9, "CCSD(T)": 40.1, "ωB97M-V in C-PCM": 26.0}, {"member": "H₃O⁺ (hydrolysis)", "PBE0-D3(BJ)": 81.1, "r²SCAN-D4": 77.5, "LC-ωPBE-D3(BJ)": 83.9, "ωB97M-V in C-PCM": 92.6}, {"member": "HF", "ωB97M-V": 44.7, "PBE0-D3(BJ)": 48.7, "r²SCAN-D4": 40.9, "LC-ωPBE-D3(BJ)": 48.8, "CCSD(T)": 57.7, "ωB97M-V in C-PCM": 51.8}, {"member": "F⁻", "ωB97M-V": 69.4, "PBE0-D3(BJ)": 69.0, "r²SCAN-D4": 55.7, "LC-ωPBE-D3(BJ)": 80.0, "CCSD(T)": 75.4, "ωB97M-V in C-PCM": 61.9}, {"member": "HF₂⁻", "ωB97M-V": 51.9, "PBE0-D3(BJ)": 56.6, "r²SCAN-D4": 43.5, "LC-ωPBE-D3(BJ)": 62.4, "CCSD(T)": 61.8, "ωB97M-V in C-PCM": 48.4}, {"member": "two HF", "ωB97M-V": 47.6, "PBE0-D3(BJ)": 54.0, "r²SCAN-D4": 43.8, "LC-ωPBE-D3(BJ)": 53.8, "ωB97M-V in C-PCM": 61.4}, {"member": "H₂F₃⁻", "ωB97M-V": 34.9, "PBE0-D3(BJ)": 44.9, "r²SCAN-D4": 30.9, "LC-ωPBE-D3(BJ)": 48.1, "ωB97M-V in C-PCM": 40.1}, {"member": "HF with H₃O⁺", "ωB97M-V": 52.8, "PBE0-D3(BJ)": 59.9, "r²SCAN-D4": 52.4, "LC-ωPBE-D3(BJ)": 58.9, "CCSD(T)": 62.4, "ωB97M-V in C-PCM": 69.6}, {"member": "F⁻ with NH₄⁺", "ωB97M-V": 75.8, "PBE0-D3(BJ)": 78.3, "LC-ωPBE-D3(BJ)": 87.4, "ωB97M-V in C-PCM": 64.7}, {"member": "HF₂⁻ with NH₄⁺", "ωB97M-V": 40.9, "PBE0-D3(BJ)": 44.8, "r²SCAN-D4": 35.6, "LC-ωPBE-D3(BJ)": 46.0, "ωB97M-V in C-PCM": 42.5}, {"member": "HF with HCl", "ωB97M-V": 46.9, "PBE0-D3(BJ)": 56.2, "r²SCAN-D4": 48.4, "LC-ωPBE-D3(BJ)": 56.4, "ωB97M-V in C-PCM": 59.0}, {"member": "HF with H₃PO₄", "ωB97M-V": 37.8, "PBE0-D3(BJ)": 41.8, "r²SCAN-D4": 34.8, "LC-ωPBE-D3(BJ)": 40.1}, {"member": "H₃PO₄", "ωB97M-V": 53.9, "PBE0-D3(BJ)": 54.5, "r²SCAN-D4": 51.8, "LC-ωPBE-D3(BJ)": 54.9, "ωB97M-V in C-PCM": 58.7}, {"member": "H₂PO₄⁻", "ωB97M-V": 38.1, "PBE0-D3(BJ)": 35.1, "r²SCAN-D4": 29.7, "LC-ωPBE-D3(BJ)": 33.4, "ωB97M-V in C-PCM": 32.2}, {"member": "H₃PO₄ with H₃O⁺", "ωB97M-V": 74.9, "PBE0-D3(BJ)": 71.6, "r²SCAN-D4": 70.6, "LC-ωPBE-D3(BJ)": 77.0, "ωB97M-V in C-PCM": 96.9}, {"member": "water, helped by H₃PO₄", "ωB97M-V": 64.5, "PBE0-D3(BJ)": 64.9, "r²SCAN-D4": 59.3, "LC-ωPBE-D3(BJ)": 66.0, "ωB97M-V in C-PCM": 70.5}, {"member": "water, helped by NH₃", "ωB97M-V": 48.1, "PBE0-D3(BJ)": 46.8, "r²SCAN-D4": 39.0, "LC-ωPBE-D3(BJ)": 49.5, "ωB97M-V in C-PCM": 53.5}, {"member": "OH⁻ with N(CH₃)₄⁺", "ωB97M-V": 22.5, "PBE0-D3(BJ)": 26.5, "r²SCAN-D4": 19.2, "LC-ωPBE-D3(BJ)": 28.4, "ωB97M-V in C-PCM": 11.6}, {"member": "HO₂⁻, keeping its O–O bond", "ωB97M-V": 53.3, "PBE0-D3(BJ)": 51.2, "r²SCAN-D4": 42.8, "LC-ωPBE-D3(BJ)": 59.1, "ωB97M-V in C-PCM": 41.8}]}, {"quantity": "the free energy of the whole reaction with the neutral reagent, between separate molecules with no explicit water at 25 °C, in kJ/mol", "methods_and_checks": ["Each cluster is a free molecule, whose name gives the bond that breaks after a dash, or as atoms 1 and 2 of its SMILES, and one step's rate isn't a film's etch rate. The functionals' values are def2-TZVPD single points by PySCF 2.15.1, in SMD water unless another continuum is named, on B3LYP-D4's structures, which a learned potential proposed, and with B3LYP-D4's vibrations. Any CCSD(T) is Psi4 1.11's DLPNO, with MP2's correction to the basis limit and ωB97M-V's solvation. The separate reactants are the cluster alone, and the etchant with its waters, each at 1 mol/L but for water, which is pure.", "Against eight measured equilibria, ωB97M-V's net reactions are 28 kJ/mol (109%) too favourable for the four in which HF replaces a borate's OH, and 6 (47%) off on average for the rest.", {"for": ["HF"], "about": "Against the NBS tables (Wagman et al., J. Phys. Chem. Ref. Data 11, Suppl. 2, 1982), ωB97M-V in SMD hydrates a lone HF 14 kJ/mol (43%) too weakly, and a water 4 kJ/mol (16%) too strongly, which by itself makes the side with HF too high."}], "members": [{"member": "water", "ωB97M-V": 4.1, "PBE0-D3(BJ)": 5.2, "r²SCAN-D4": 3.2, "LC-ωPBE-D3(BJ)": 7.0, "CCSD(T)": 6.6, "ωB97M-V in C-PCM": 4.3}, {"member": "HF", "ωB97M-V": -22.4, "PBE0-D3(BJ)": -20.1, "r²SCAN-D4": -25.7, "LC-ωPBE-D3(BJ)": -18.1, "CCSD(T)": -21.5, "ωB97M-V in C-PCM": -19.5}, {"member": "H₃PO₄", "ωB97M-V": 14.8, "PBE0-D3(BJ)": 15.1, "r²SCAN-D4": 15.4, "LC-ωPBE-D3(BJ)": 14.2, "CCSD(T)": 16.3, "ωB97M-V in C-PCM": 18.2}], "agreement": {"margin": 4.0, "all methods": {"on_each_member's_sign": {"agree": 2, "disagree": 0, "too_close_to_tell": 1}, "on_each_pair's_order": {"agree": 3, "disagree": 0}}, "PBE0-D3(BJ) against ωB97M-V": {"on_each_member's_sign": {"agree": 3, "disagree": 0}, "on_each_pair's_order": {"agree": 3, "disagree": 0}, "mean_difference": 1.23, "mean_absolute_difference_as_percent_of_the_mean_size": 9.0, "mean_absolute_difference_in_changes_between_members_as_percent_of_their_mean_size": 5.4}, "r²SCAN-D4 against ωB97M-V": {"on_each_member's_sign": {"agree": 2, "disagree": 0, "too_close_to_tell": 1}, "on_each_pair's_order": {"agree": 3, "disagree": 0}, "mean_difference": -1.2, "mean_absolute_difference_as_percent_of_the_mean_size": 11.6, "mean_absolute_difference_in_changes_between_members_as_percent_of_their_mean_size": 10.5}, "LC-ωPBE-D3(BJ) against ωB97M-V": {"on_each_member's_sign": {"agree": 3, "disagree": 0}, "on_each_pair's_order": {"agree": 3, "disagree": 0}, "mean_difference": 2.2, "mean_absolute_difference_as_percent_of_the_mean_size": 18.9, "mean_absolute_difference_in_changes_between_members_as_percent_of_their_mean_size": 13.2}, "CCSD(T) against ωB97M-V": {"on_each_member's_sign": {"agree": 3, "disagree": 0}, "on_each_pair's_order": {"agree": 3, "disagree": 0}, "mean_difference": 1.63, "mean_absolute_difference_as_percent_of_the_mean_size": 11.9, "mean_absolute_difference_in_changes_between_members_as_percent_of_their_mean_size": 4.3}, "ωB97M-V in C-PCM against ωB97M-V": {"on_each_member's_sign": {"agree": 3, "disagree": 0}, "on_each_pair's_order": {"agree": 3, "disagree": 0}, "mean_difference": 2.17, "mean_absolute_difference_as_percent_of_the_mean_size": 15.7, "mean_absolute_difference_in_changes_between_members_as_percent_of_their_mean_size": 8.6}}}]}